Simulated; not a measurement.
{"formula": "VCrP2", "space_group": "Pmc2_1", "property": "plasma frequency and Fermi velocity", "method": {"name": "r²SCAN", "program": "The DFT code and BoltzTraP2 26.3.1", "known_error": "In our tests on 28 metals, its plasma frequencies missed the measured ones by 13% in the median and were mostly too high, most of all in the magnets Fe and FeSn, at 1.7 and 2.6 times the measured."}, "notes": ["BoltzTraP2 interpolated the bands from 1098 irreducible k-points. The sums over the Fermi surface are at 300 K, without spin–orbit coupling. The plasma frequency is Drude's, unscreened. All electrons are taken to have one mean free path λ, which isn't calculated. Correlations that make electrons heavier are left out.", "These are the figures of the magnetic order that is given, and can change much with that order.", "The remaining notes are on the crystal's structure and ground state.", "r²SCAN puts the magnetic metals Cr, Fe and Co too low in energy beside many of their compounds, so one that has been made can seem unstable, most of all where that element is among its competing phases.", "r²SCAN can give a metal moments that are too large, or that the real one lacks, and can choose the wrong order."], "caution": "Some of these results are doubtful; see the notes after them.", "structure": {"cell": {"a": 3.38, "b": 6.012, "c": 5.564}, "sites": [["V", "2a", 0, 0.0485, 0], ["Cr", "2b", 0.5, 0.4646, 0.0132], ["P", "2a", 0, 0.328, 0.3005], ["P", "2b", 0.5, 0.1721, 0.7179]], "relaxed_in": "r²SCAN", "starting_structure": "a calculated one from the Materials Project"}, "values": {"plasma_frequency_eV": 0.71, "rms_fermi_velocity_1e5_m_per_s": 2.2, "resistivity_times_mean_free_path_1e-16_ohm_m2": 229, "lowest_plasma_frequency_eV": 0.62, "highest_plasma_frequency_eV": 0.86, "resistivity_times_mean_free_path_along_best_axis_1e-16_ohm_m2": 168, "resistivity_times_mean_free_path_along_worst_axis_1e-16_ohm_m2": 284}, "ground_state": {"method": "r²SCAN", "program": "dft", "energy_above_hull_meV_per_atom": 5, "magnetic_order": "antiferromagnetic"}, "notes_on_the_results": {"notes": ["The plasma frequency is 0.86 eV along c, 0.64 along a and 0.62 along b, with a root mean square of 0.71. On their own k-mesh, these sums have 0.057 states per eV and atom at the Fermi level.", "The resistivity times λ is 168 × 10⁻¹⁶ Ω m² along c, 276 along a and 284 along b, with a harmonic mean of 229.", "In this method it has few carriers, whose number rests on a slight overlap of the bands, so these figures are only rough.", "The remaining notes are on the crystal's structure and ground state.", "The ground state's bands, in r²SCAN, touch or overlap only slightly, and that functional can close a real gap."]}, "run_times": {"this_property": ["r²SCAN single point with band energies, 8 runs (16 atoms, 396 k-points, spin-polarised): from 25 s (bands at 70 k-points) to 77 s (bands at 549 k-points) on 16 vCPUs (AMD EPYC), summing to 8.2 min.", "BoltzTraP2, band interpolation and Boltzmann transport, 4 runs (16 atoms, 14 bands): from 4 s (70 irreducible k-points) to 12 s (1,098 irreducible k-points) on 4 vCPUs (Intel Xeon), summing to 25 s.", "Together these used 2.2 vCPU-hours."]}}